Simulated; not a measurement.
{"reaction": "[VO(C₂H₅NO₂)(OH)₂(H₂O)₂]⁺ + C₂H₅NO₂ ⇌ [VO₂(C₂H₅NO₂)₂(H₂O)]⁺ + 2 H₂O", "what": "Exchange of hydroxide, oxide or water for C₂H₅NO₂, to give V(V) with 2 × glycinate, at a net charge of +1", "ligand": {"name": "glycinate", "as_a_neutral_molecule": "C₂H₅NO₂", "SMILES_without_its_movable_protons,_and_with_its_donors_numbered": "[NH2:1]CC([O-:2])=[O:3]"}, "about": "An equilibrium in water at 25 °C and infinite dilution, of the sort that decides what wet etches, cleans and polishes dissolve and keep in solution. A complex here has one central atom, and is given in its lowest form found, with whatever number of bound waters that has. Ions and ligands are crossed to fill series, so many of these species would really precipitate, polymerise or react further, or form too slowly to be seen, and none of that is considered.", "series": ["Exchange of hydroxide, oxide or water for C₂H₅NO₂, to give M(V) with 2 × glycinate, at a net charge of +1", "Exchange of hydroxide, oxide or water for L, with a charge of 0, to give V(V) with 2 × L, at a net charge of +1", "Exchange of hydroxide, oxide or water for C₂H₅NO₂, to give V(V) with n × glycinate, at a net charge of +1", "Exchange of hydroxide, oxide or water for C₂H₅NO₂, to give V(V) with 2 × glycinate, at a net charge of q"], "method": {"solvent": "There are two models of the water, both inside a continuum. The fuller one gives each solute 12 explicit outer waters, beyond any that are bound to its centre. The other has no outer waters. The continuum has no hydrogen bonds, and hydrates small or highly charged ions too weakly, so without outer waters a reaction that neutralises charge is often too favourable by many powers of ten.", "structures": "The learned potential OrbMol-v2, with a cheap continuum and corrections from DFT, searched the number of bound waters, the donors, the protons' places, the shape and the conformation. The lowest forms were then relaxed in B3LYP-D4 by PySCF, in C-PCM water with SMD's radii, with def2-SVP on H to F, def2-TZVP on heavier atoms (less the main groups' f functions), and diffuse functions on N, chalcogens and halogens. They were ranked by their free energy in ωB97M-V, the main method, less 8 kJ/mol for each bound water, which is our estimate of its gain from outer waters. The lowest was given outer waters, as were any close second and any likely form with one or two more bound waters, which may last only among outer ones. The lowest of those was then taken, by that method and the potential's vibrations, or by DFT's own where those were in doubt. It's used in every method. The model with no outer waters uses the form from which that cluster was begun, which needn't be its own lowest. Except under its clusters, a species is described below as it is with no outer waters.", "outer_waters": "The learned potential searched about 250 arrangements of the outer waters on that form, and B3LYP-D4 relaxed the whole of the likeliest cluster in which the solute keeps its protons and ligands. Its vibrations are from one-sided differences of DFT's forces, less the potential's estimate of their anharmonic error. A solute X has the chemical potential of X(H₂O)₁₂, less that of (H₂O)₁₂ at a twelfth of the liquid's concentration. One minimum so stands for the liquid's many arrangements. Bound waters may come off as it relaxes, which leaves more than 12 outer ones, and those further ones are subtracted at water's own chemical potential. The solute's conformation isn't searched again among the waters, so it may keep an inner hydrogen bond that they would really open. A free ligand, or an ion with only water's ligands, usually has the mean of two or three independent searches. Any CCSD(T) value with outer waters is ωB97M-V's, plus what CCSD(T) changes in the reaction without them, in which each proton is for this counted as H₃O⁺ less H₂O. There is none if a species has another form among the waters.", "free_energies": "All methods share the terms for nuclear motion: a rigid rotor with B3LYP-D4's unscaled harmonic vibrations, from differences of its forces, with Grimme's free-rotor entropy for modes under about 100 cm⁻¹. Small imaginary wavenumbers, which waters' nearly free turns often give, count as real. The terms include the spin's multiplicity and the symmetry number, which for a complex and its clusters is that of its donors on the nearest ideal polyhedron, halved if it's chiral and its ligand isn't. A linear complex has the whole molecule's, if that is larger. Other forms, conformers and orbital degeneracy aren't counted. Solutes are at 1 mol/L, and water is the pure liquid.", "stand_ins": "So it searched again, with a closed-shell element standing in for the centre, for the outer waters of [VO(C₂H₅NO₂)(OH)₂(H₂O)₂]⁺, and for the outer waters of [VO₂(C₂H₅NO₂)₂(H₂O)]⁺. DFT relaxed both results with the real element, and the second was taken if it was clearly lower or a new form.", "energies": "Final energies are single points by PySCF, in the def2-TZVPD basis with density fitting, in SMD's continuum of water at 25 °C, with SMD18's radii for Br and I and at least 2 Å for each metal. Elements past Kr have def2's scalar-relativistic core potentials, and there is no other relativity, no spin–orbit coupling and no counterpoise correction. The second continuum is C-PCM, with 1.2 times the van der Waals radii (1.32 Å for H, and at least 2.4 Å for metals) and no surface tensions. The values in a vacuum are on the same structures. There most ions with two or more negative charges don't bind their last electrons, which only the basis holds in. CCSD(T) is a composite estimate of its basis limit in a vacuum, with ωB97M-V's solvation energy added: Hartree–Fock in quadruple zeta, MP2's correlation extrapolated from triple and quadruple zeta (both by PySCF), and Psi4's DLPNO-CCSD(T) less its local MP2 in triple zeta, with its normal cut-offs, but for a tight one on pairs and looser ones on triples. The bases are jun-cc-pV(n+d)Z for H, B to F and Al to Cl, cc-pwCVnZ for the d block, and aug-cc-pwCVnZ less its highest diffuse shell for the heavier p block, with core potentials from Cu on. The d block's outer cores and the heavier p block's d shells are correlated, and other cores are frozen. On 14 small reactions of ours, the local approximation was 0.014 eV (0.6% of their mean size) from canonical CCSD(T) on average, and at most 0.04 eV (3%), and bound every complex a little too weakly. The local approximation can err more for a metal's oxo ions than for other species. On seven such reactions it was within 0.04 eV of canonical CCSD(T) for four, and off by 1.0, 2.2 and 2.3 powers of ten for the rest, the last being for HMnO₄'s pKa with no outer waters, which it puts at −2.0 against the canonical −4.3 (about 50% off).", "water": "With outer waters, a water molecule's chemical potential is the step from (H₂O)₁₂ to (H₂O)₁₃, by the means of about 16 searches of each. Without them, it's that of one molecule in the continuum, at 55.34 mol/L.", "properties": "Charges, spins and Wiberg's bond orders are of ωB97M-V's orbitals in SMD, in intrinsic atomic orbitals that are built on the free atoms' Hartree–Fock orbitals. The frontier levels are that calculation's too, where the lowest empty one is often a diffuse state, and the dipole is about the centre of mass.", "tests": "Of 464 species that were searched again with twice the starts, 13 came out over 14 kJ/mol lower with outer waters, which is 2.5 powers of ten in a constant, and 13 as much higher. The largest fall was 25 kJ/mol. Of 925 searches of outer waters on ions that had several, 1 ended over 25 kJ/mol above their middle one, or the lower of two. Such a stray is left out, but wouldn't be noticed in a complex with a ligand, which nearly always has only one. In 189 reactions with no outer waters, ωB97M-V/def2-QZVPPD was 2.9 kJ/mol from the main method on average (4.2% of their free energies' mean size). In 189 reactions with no outer waters, ωB97M-V by Psi4 was 0.9 kJ/mol from the main method on average (1.3% of their free energies' mean size).", "runs": "The runs below include those on rival forms, whose warnings needn't apply to the forms that are used."}, "results": [{"model": "with 12 outer waters", "equation": "[VO(C₂H₅NO₂)(OH)₂(H₂O)₂]⁺ + C₂H₅NO₂ ⇌ [VO₂(C₂H₅NO₂)₂(H₂O)]⁺ + 2 H₂O", "known_error": "We found too few measured constants of this sort to check it. As a rough guide, this is the check of our binding constants. Against 553 binding constants that were measured, or follow from measured constants, ωB97M-V's values with 12 outer waters were 2.5 powers of ten off on average (50% of their mean size), with a mean error of +1.8.", "scatter": "Independent searches of one solute's outer waters scatter by about 6 kJ/mol, which here is a standard deviation of about 1.5 in the value.", "log₁₀ K of exchange": {"ωB97M-V": 2.4, "PBE0-D3(BJ)": 3.6, "r²SCAN-D4": 1.6}}, {"model": "with no outer waters", "equation": "[VO(C₂H₅NO₂)(OH)₂(H₂O)₂]⁺ + C₂H₅NO₂ ⇌ [VO₂(C₂H₅NO₂)₂(H₂O)]⁺ + 2 H₂O", "known_error": "We found too few measured constants of this sort to check it. As a rough guide, this is the check of our binding constants. Against 553 binding constants that were measured, or follow from measured constants, ωB97M-V's values with no outer waters were 9.3 powers of ten off on average (185% of their mean size), with a mean error of +9.3.", "log₁₀ K of exchange": {"ωB97M-V": 5.1, "PBE0-D3(BJ)": 6.0, "r²SCAN-D4": 4.0, "LC-ωPBE-D3(BJ)": 6.1}, "in_another_continuum": {"ωB97M-V in C-PCM": 6.7}}], "free_energy's_parts_kJ_per_mol": {"ωB97M-V energy in a vacuum": -126.0, "ωB97M-V SMD solvation": 97.6, "B3LYP-D4 nuclear motion, with spin and symmetry": -0.8, "total with no outer waters": -29.2, "ωB97M-V change to the model with outer waters": 15.4, "total with 12 outer waters": -13.8}, "species": [{"species": "[VO(C₂H₅NO₂)(OH)₂(H₂O)₂]⁺", "spin": "singlet", "coordination_number": 6, "shape": "distorted octahedral", "opposite_each_other": ["H₂O and O", "H₂O and OH"], "bonds_to_the_centre": [{"donor": "carboxyl O of C₂H₅NO₂", "B3LYP-D4_lengths_Å": [2.0], "ωB97M-V_bond_orders": [0.41]}, {"donor": "O", "B3LYP-D4_lengths_Å": [1.568], "ωB97M-V_bond_orders": [2.14]}, {"donor": "OH", "B3LYP-D4_lengths_Å": [1.787, 1.807], "ωB97M-V_bond_orders": [0.97, 0.91]}, {"donor": "H₂O", "B3LYP-D4_lengths_Å": [2.2, 2.35], "ωB97M-V_bond_orders": [0.24, 0.14]}], "ωB97M-V_charges_e": {"V": 1.49, "C₂H₅NO₂": 0.33, "O": -0.41, "H₂O, on average": 0.12, "OH, on average": -0.32}, "the_ligands'_movable_protons_are_on": {"amine N": 1}, "most_positive_proton": {"on": "O", "ωB97M-V_charge_e": 0.434, "B3LYP-D4_bond_length_Å": 0.971}, "ωB97M-V_levels_eV": {"highest filled": -10.658, "lowest empty": -0.745}, "ωB97M-V_dipole_D": 21.46, "ωB97M-V_SMD_solvation_energy_kJ_per_mol": -437.5, "CCSD_T1_diagnostic": 0.0265, "B3LYP-D4_zero_point_energy_kJ_per_mol": 427.9, "symmetry_number": 0.5, "searched": {"relaxations by the learned potential": 704, "constitutions ranked by DFT": 109, "forms that DFT began to relax": 28}, "other_forms": [{"form": "[VO₂(C₂H₅NO₂)(H₂O)₂]⁺", "spin": "singlet", "shape": "trigonal bipyramidal", "donors": {"carboxyl O of C₂H₅NO₂": 1, "O": 2, "H₂O": 2}, "the_ligands'_movable_protons_are_on": {"amine N": 1}, "free_energy_above_it_with_no_outer_waters_kJ_per_mol": {"ωB97M-V": -7.5, "PBE0-D3(BJ)": -12.6, "r²SCAN-D4": 0.0, "LC-ωPBE-D3(BJ)": -15.5}}, {"form": "[VO(C₂H₅NO₂)(OH)₂]⁺", "spin": "singlet", "shape": "tetrahedral", "donors": {"carboxyl O of C₂H₅NO₂": 1, "OH": 2, "O": 1}, "the_ligands'_movable_protons_are_on": {"amine N": 1}, "free_energy_above_it_with_no_outer_waters_kJ_per_mol": {"ωB97M-V": -7.3, "PBE0-D3(BJ)": -15.7, "r²SCAN-D4": -1.5, "LC-ωPBE-D3(BJ)": -14.3}}], "forms_compared_with_outer_waters": {"about": "Each is from its own search, and as DFT left it. Their free energies are by ωB97M-V and the learned potential's vibrations, and are unsure by about 10 kJ/mol. ", "forms": [{"form": "[VO(C₂H₅NO₂)(OH)₂(H₂O)₂]⁺", "spin": "singlet", "shape": "octahedral", "donors": {"carboxyl O of C₂H₅NO₂": 1, "O": 1, "H₂O": 2, "OH": 2}, "the_ligands'_movable_protons_are_on": {"amine N": 1}, "free_energy_kJ_per_mol": 0}, {"form": "[VO₂(C₂H₅NO₂)(H₂O)₂]⁺", "spin": "singlet", "shape": "trigonal bipyramidal", "donors": {"carboxyl O of C₂H₅NO₂": 1, "O": 2, "H₂O": 2}, "the_ligands'_movable_protons_are_on": {"amine N": 1}, "free_energy_kJ_per_mol": 14}]}, "its_clusters_with_outer_waters": [{"hydrogen_bonds_given_to_the_outer_waters": 7, "hydrogen_bonds_taken_from_them": 4, "ωB97M-V_charge_on_them_e": 0.32, "B3LYP-D4_bonds_to_the_centre_Å": {"carboxyl O of C₂H₅NO₂": [2.005], "O": [1.571], "OH": [1.797, 1.818], "H₂O": [2.133, 2.322]}, "ωB97M-V_chemical_potential_less_that_with_no_outer_waters_kJ_per_mol": -23.2}]}, {"species": "C₂H₅NO₂", "spin": "singlet", "the_ligands'_movable_protons_are_on": {"amine N": 1}, "most_positive_proton": {"on": "N", "ωB97M-V_charge_e": 0.39, "B3LYP-D4_bond_length_Å": 1.029}, "ωB97M-V_most_negative_donor's_charge_e": -0.76, "ωB97M-V_levels_eV": {"highest filled": -9.966, "lowest empty": 1.012}, "ωB97M-V_dipole_D": 15.44, "ωB97M-V_SMD_solvation_energy_kJ_per_mol": -195.6, "CCSD_T1_diagnostic": 0.016, "B3LYP-D4_zero_point_energy_kJ_per_mol": 213.5, "symmetry_number": 1, "searched": {"relaxations by the learned potential": 264, "constitutions ranked by DFT": 4, "forms that DFT began to relax": 11}, "its_clusters_with_outer_waters": [{"hydrogen_bonds_given_to_the_outer_waters": 3, "hydrogen_bonds_taken_from_them": 3, "ωB97M-V_charge_on_them_e": -0.06, "ωB97M-V_chemical_potential_less_that_with_no_outer_waters_kJ_per_mol": -8.4}, {"hydrogen_bonds_given_to_the_outer_waters": 2, "hydrogen_bonds_taken_from_them": 3, "ωB97M-V_charge_on_them_e": -0.11, "ωB97M-V_chemical_potential_less_that_with_no_outer_waters_kJ_per_mol": -5.4}, {"hydrogen_bonds_given_to_the_outer_waters": 3, "hydrogen_bonds_taken_from_them": 5, "ωB97M-V_charge_on_them_e": -0.12, "ωB97M-V_chemical_potential_less_that_with_no_outer_waters_kJ_per_mol": -6.4}]}, {"species": "[VO₂(C₂H₅NO₂)₂(H₂O)]⁺", "spin": "singlet", "coordination_number": 5, "shape": "trigonal bipyramidal", "opposite_each_other": ["H₂O and carboxyl O of C₂H₅NO₂"], "bonds_to_the_centre": [{"donor": "carboxyl O of C₂H₅NO₂", "B3LYP-D4_lengths_Å": [1.974, 1.981], "ωB97M-V_bond_orders": [0.4, 0.44]}, {"donor": "O", "B3LYP-D4_lengths_Å": [1.609, 1.611], "ωB97M-V_bond_orders": [1.86, 1.85]}, {"donor": "H₂O", "B3LYP-D4_lengths_Å": [2.127], "ωB97M-V_bond_orders": [0.3]}], "ωB97M-V_charges_e": {"V": 1.41, "C₂H₅NO₂, on average": 0.34, "O, on average": -0.61, "H₂O": 0.12}, "the_ligands'_movable_protons_are_on": {"amine N": 2}, "most_positive_proton": {"on": "O", "ωB97M-V_charge_e": 0.435, "B3LYP-D4_bond_length_Å": 0.971}, "ωB97M-V_levels_eV": {"highest filled": -10.741, "lowest empty": -0.256}, "ωB97M-V_dipole_D": 30.24, "ωB97M-V_SMD_solvation_energy_kJ_per_mol": -473.9, "CCSD_T1_diagnostic": 0.0253, "B3LYP-D4_zero_point_energy_kJ_per_mol": 523.1, "symmetry_number": 1, "searched": {"relaxations by the learned potential": 264, "constitutions ranked by DFT": 32, "forms that DFT began to relax": 9}, "other_forms": [{"form": "[VO(C₂H₅NO₂)₂(OH)₂(H₂O)]⁺", "spin": "singlet", "shape": "octahedral", "donors": {"carboxyl O of C₂H₅NO₂": 2, "OH": 2, "H₂O": 1, "O": 1}, "the_ligands'_movable_protons_are_on": {"amine N": 2}, "free_energy_above_it_with_no_outer_waters_kJ_per_mol": {"ωB97M-V": 9.9, "PBE0-D3(BJ)": 10.0, "r²SCAN-D4": -4.4, "LC-ωPBE-D3(BJ)": 15.4}}, {"form": "[VO₂(C₂H₅NO₂)₂]⁺", "spin": "singlet", "shape": "tetrahedral", "donors": {"carboxyl O of C₂H₅NO₂": 2, "O": 2}, "the_ligands'_movable_protons_are_on": {"amine N": 2}, "free_energy_above_it_with_no_outer_waters_kJ_per_mol": {"ωB97M-V": -4.4, "PBE0-D3(BJ)": -9.3, "r²SCAN-D4": -1.4, "LC-ωPBE-D3(BJ)": -8.9}}], "B3LYP-D4_harmonic_wavenumbers_cm⁻¹": "22 37 39 53 70 93 122 132 158 175 205 216 230 237 258 268 276 286 307 338 356 370 426 520 588 591 610 666 668 708 881 893 899 904 960 970 1009 1042 1044 1100 1103 1104 1113 1315 1328 1333 1359 1401 1415 1442 1456 1492 1501 1576 1576 1583 1600 1600 1648 1655 3102 3107 3163 3174 3188 3269 3409 3446 3489 3493 3499 3783", "B3LYP-D4_atoms_Å": "V 0.000 0.000 0.000; N -2.174 -3.683 0.974; C -3.268 -2.724 0.668; C -2.711 -1.476 -0.002; O -1.565 -1.115 0.451; O -3.352 -0.888 -0.879; H -2.482 -4.394 1.650; H -1.870 -4.183 0.128; H -4.014 -3.216 0.035; H -3.736 -2.423 1.616; N 1.452 -2.973 4.359; C 1.365 -1.629 3.737; C 0.736 -1.703 2.354; O 0.624 -0.552 1.797; O 0.393 -2.793 1.883; H 1.880 -2.917 5.294; H 0.523 -3.403 4.468; H 0.763 -0.979 4.387; H 2.378 -1.210 3.664; O 1.243 -0.526 -0.880; O 0.137 1.580 0.276; O -1.157 0.344 -1.751; H -1.324 -3.212 1.361; H 2.021 -3.618 3.794; H -0.817 -0.133 -2.527; H -2.090 0.027 -1.616", "forms_compared_with_outer_waters": {"about": "Each is from its own search, and as DFT left it. Their free energies are by ωB97M-V and the learned potential's vibrations, and are unsure by about 10 kJ/mol. ", "forms": [{"form": "[VO₂(C₂H₅NO₂)₂(H₂O)]⁺", "spin": "singlet", "shape": "trigonal bipyramidal", "donors": {"carboxyl O of C₂H₅NO₂": 2, "O": 2, "H₂O": 1}, "the_ligands'_movable_protons_are_on": {"amine N": 2}, "free_energy_kJ_per_mol": 0}, {"form": "[VO(C₂H₅NO₂)₂(OH)₂(H₂O)]⁺", "spin": "singlet", "shape": "octahedral", "donors": {"carboxyl O of C₂H₅NO₂": 2, "OH": 2, "H₂O": 1, "O": 1}, "the_ligands'_movable_protons_are_on": {"amine N": 2}, "free_energy_kJ_per_mol": 8}]}, "its_clusters_with_outer_waters": [{"hydrogen_bonds_given_to_the_outer_waters": 5, "hydrogen_bonds_taken_from_them": 5, "ωB97M-V_charge_on_them_e": 0.2, "B3LYP-D4_bonds_to_the_centre_Å": {"carboxyl O of C₂H₅NO₂": [1.986, 2.007], "O": [1.6, 1.629], "H₂O": [2.052]}, "ωB97M-V_chemical_potential_less_that_with_no_outer_waters_kJ_per_mol": -32.6}], "the_first_cluster's_B3LYP-D4_atoms_Å": "V 0.000 0.000 0.000; N -2.496 -3.673 1.356; C -3.385 -2.556 0.971; C -2.634 -1.360 0.408; O -1.354 -1.377 0.545; O -3.283 -0.458 -0.137; H -3.060 -4.488 1.625; H -1.900 -3.962 0.543; H -4.097 -2.911 0.215; H -3.953 -2.227 1.853; N 1.544 -2.775 4.336; C 1.584 -1.423 3.744; C 1.174 -1.469 2.281; O 0.652 -0.375 1.838; O 1.363 -2.493 1.622; H 1.866 -2.754 5.339; H 0.563 -3.127 4.296; H 0.918 -0.768 4.315; H 2.606 -1.023 3.807; O 1.415 -0.247 -0.768; O -0.238 1.562 0.252; O -1.088 -0.044 -1.738; H -1.902 -3.437 2.185; H 2.141 -3.430 3.816; H -0.998 -0.934 -2.234; H -2.036 0.035 -1.493; O 4.206 -4.611 7.572; H 4.103 -5.391 7.003; H 5.128 -4.337 7.444; O 3.835 -0.199 0.714; H 3.001 -0.170 0.198; H 3.910 -1.124 0.993; O -0.389 1.226 5.402; H 0.280 1.528 4.736; H 0.120 0.727 6.060; O 1.973 -2.314 -2.594; H 1.942 -3.058 -1.952; H 1.892 -1.527 -2.014; O -1.236 -3.065 3.839; H -1.797 -3.498 4.500; H -1.473 -2.098 3.883; O 1.206 1.972 3.310; H 0.892 1.240 2.741; H 2.184 1.845 3.296; O 3.904 1.418 2.971; H 3.872 0.830 2.178; H 4.256 0.859 3.681; O -0.775 -2.305 -2.959; H 0.214 -2.345 -2.969; H -1.028 -3.016 -2.327; O 1.512 -4.152 -0.551; H 2.047 -4.915 -0.286; H 1.504 -3.544 0.223; O -1.155 -4.313 -1.034; H -1.417 -5.179 -1.382; H -0.180 -4.379 -0.867; O -1.813 -0.424 3.688; H -1.318 -0.280 2.864; H -1.336 0.132 4.351; O 2.430 -2.594 6.958; H 3.054 -3.322 7.195; H 1.718 -2.645 7.614"}], "run_times": ["a search by a learned potential (OrbMol-v2, with a cheap continuum), with single points by B3LYP-D4 in C-PCM water in PySCF, 5 runs (3 to 22 atoms): 18 to 468 s each on 8 vCPUs (AMD EPYC, Intel Xeon).", "relaxation of the likeliest forms by B3LYP-D4 in C-PCM water, in PySCF, 4 runs (19 to 22 atoms): 419 to 751 s each on 8 vCPUs (AMD EPYC, Intel Xeon).", "a search by a learned potential (OrbMol-v2, with a cheap continuum), with single points and forces by B3LYP-D4 in C-PCM water in PySCF, 2 runs (22 to 25 atoms): 652 to 664 s each on 8 vCPUs (AMD EPYC, Intel Xeon).", "relaxation of the likeliest forms by B3LYP-D4 in C-PCM water, in PySCF, 3 runs (3 to 10 atoms): 17 to 198 s each on 4 vCPUs (AMD EPYC).", "vibrations by B3LYP-D4 in C-PCM water, in PySCF, 2 runs (3 to 10 atoms): 5 to 87 s each on 4 vCPUs (AMD EPYC).", "def2-TZVPD single points in PySCF, in four functionals in SMD water, and in ωB97M-V also in C-PCM and a vacuum, 14 runs (3 to 23 atoms): 11 to 1,261 s each on 4 vCPUs (AMD EPYC, Intel Xeon).", "vibrations by B3LYP-D4 in C-PCM water, in PySCF, 6 runs (16 to 29 atoms): 181 to 1,660 s each on 16 vCPUs (AMD EPYC, Intel Xeon).", "a search for forms with more bound waters by a learned potential (OrbMol-v2, with a cheap continuum), with single points by B3LYP-D4 in C-PCM water in PySCF, 2 runs (25 to 32 atoms): 79 to 180 s each on 8 vCPUs (AMD EPYC).", "a search of outer waters by a learned potential (OrbMol-v2, with a cheap continuum), 7 runs (46 to 65 atoms): 730 to 1,686 s each on 32 vCPUs (AMD EPYC, Intel Xeon).", "relaxation with outer waters by B3LYP-D4 in C-PCM water, in PySCF, 7 runs (46 to 58 atoms): 357 to 1,102 s each on 16 vCPUs (AMD EPYC, Intel Xeon).", "a search of outer waters by a learned potential (OrbMol-v2, with a cheap continuum), with a closed-shell stand-in for the centre, 4 runs (55 to 65 atoms): 1,056 to 1,522 s each on 32 vCPUs (AMD EPYC, Intel Xeon).", "def2-TZVPD single points in PySCF, in three functionals in SMD water, 4 runs (55 to 65 atoms): 1,008 to 1,836 s each on 32 vCPUs (AMD EPYC, Intel Xeon).", "vibrations with outer waters by B3LYP-D4 in C-PCM water, in PySCF, 9 runs (46 to 62 atoms): 1,447 to 9,921 s each on 32 vCPUs (AMD EPYC, Intel Xeon).", "def2-TZVPD single points in PySCF, in three functionals in SMD water, 3 runs (46 atoms): 569 to 579 s each on 16 vCPUs (AMD EPYC).", "a search by a learned potential (OrbMol-v2, with a cheap continuum), with single points and forces by B3LYP-D4 in C-PCM water in PySCF (32 atoms): 1,290 s on 16 vCPUs (AMD EPYC).", "relaxation of the likeliest forms by B3LYP-D4 in C-PCM water, in PySCF (29 atoms): 1,102 s on 16 vCPUs (AMD EPYC).", "def2-TZVPD single points in PySCF, in four functionals in SMD water, and in ωB97M-V also in C-PCM and a vacuum, 3 runs (26 to 29 atoms): 810 to 1,645 s each on 8 vCPUs (AMD EPYC).", "relaxation with outer waters by B3LYP-D4 in C-PCM water, in PySCF, 4 runs (62 to 65 atoms): 1,161 to 1,818 s each on 32 vCPUs (AMD EPYC, Intel Xeon)."]}